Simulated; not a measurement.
{"formula": "Y2Zr3Ni4", "space_group": "P2_1/c", "property": "electric field gradients and quadrupole couplings", "method": {"name": "r²SCAN", "program": "our DFT code", "known_error": "In our tests on 74 crystals, 83 quadrupole couplings of various elements lay typically 10% from the measured ones, and within 25% four times in five, though small ones can be far off."}, "notes": ["The gradients are for atoms at rest. Vzz is the tensor's principal value of largest size. A coupling is the size of eQVzz/h, for the isotope's tabulated quadrupole moment Q (Stone, IAEA, INDC(NDS)-0833, 2021). A site's number counts its element's sites in the structure's order."], "caution": "Some of these results are doubtful; see the notes after them.", "structure": {"cell": {"a": 6.784, "b": 6.865, "c": 7.818, "beta": 110.1}, "sites": [["Y", "4e", 0.3019, 0.167, 0.4047], ["Zr", "2a", 0, 0, 0], ["Zr", "4e", 0.2577, 0.6472, 0.2478], ["Ni", "4e", 0.0213, 0.6377, 0.8931], ["Ni", "4e", 0.397, 0.5514, 0.603]], "relaxed_in": "r²SCAN", "starting_structure": "a calculated one from the Alexandria database"}, "values": {"sites": {"Y": {"Vzz_1e21_V_per_m2": 5.76, "asymmetry": 0.29}, "Zr1": {"Vzz_1e21_V_per_m2": 6.21, "asymmetry": 0.57, "isotope": "91Zr", "quadrupole_coupling_size_MHz": 26.4, "highest_NQR_line_MHz": 7.51}, "Zr2": {"Vzz_1e21_V_per_m2": -5.38, "asymmetry": 0.28, "isotope": "91Zr", "quadrupole_coupling_size_MHz": 22.9, "highest_NQR_line_MHz": 6.77}, "Ni1": {"Vzz_1e21_V_per_m2": 4.23, "asymmetry": 0.9, "Vzz_axis": "at 65° to its shortest bond (to Ni)", "isotope": "61Ni", "quadrupole_coupling_size_MHz": 16.6, "highest_NQR_line_MHz": 9.33}, "Ni2": {"Vzz_1e21_V_per_m2": 5.98, "asymmetry": 0.64, "Vzz_axis": "towards a neighbouring Zr", "isotope": "61Ni", "quadrupole_coupling_size_MHz": 23.4, "highest_NQR_line_MHz": 12.5}}}, "ground_state": {"method": "r²SCAN", "program": "our DFT code", "energy_above_hull_meV_per_atom": 49, "magnetic_order": "none"}, "notes_on_the_results": {"notes": ["By Löwdin's projections, Ni1's d orbitals hold 8.83 electrons, and dxy + dx²−y² − (dxz + dyz)/2 − dz² is +0.03, with z along the axis of Vzz; Ni2's d orbitals hold 8.83 electrons, and dxy + dx²−y² − (dxz + dyz)/2 − dz² is +0.04, with z along the axis of Vzz. These counts move charge from anions to cations, so they compare only between sites with like neighbours, and to about 0.03 electron. A positive imbalance makes Vzz more positive, but uneven p orbitals, which aren't counted, often outweigh it.", "The gradient at Ni1 and Ni2 is less sure than the known error says. In our repeats of gradients over 0.3 × 10²¹ V/m² that passed our other checks, our DFT code's and VASP's sizes differed by over a quarter at 17 of 48 sites of Ni and 12 of 44 of Ir, against 4% of all others.", "At Y, Zr1 and Zr2, a coarser mesh of k-points may change the gradient by up to a quarter, or by 0.04 × 10²¹ V/m² where it is small.", "Where the asymmetry is near 1, Vzz's sign and axis say little."]}, "run_times": {"this_property": ["Our DFT code, r²SCAN single point with electric field gradients, 2 runs (18 atoms): 63 s (280 k-points) and 2.1 min (576 k-points) on 16 vCPUs (Intel Xeon).", "Our DFT code, r²SCAN single point (18 atoms, 280 k-points): 86 s on 16 vCPUs (Intel Xeon).", "Together these used 73 vCPU-minutes."]}}